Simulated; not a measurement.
{"formula": "LaTiO2N", "space_group": "P1", "property": "effective masses", "method": {"name": "r²SCAN without spin–orbit coupling or phonons, as the bare bands' conductivity masses, averaged over each edge's carriers at 300 K", "program": "The DFT code and BoltzTraP2 26.3.1"}, "notes": ["A carrier's mass is the harmonic mean over directions.", "The distance to the next band is the least at one k-point, among the states within 0.1 eV of the edge.", "Values are capped at 50 mₑ. A heavier mass is only rough, and the interpolation's noise can make it far too light.", "Coordinates of k are in the reciprocal axes of the conventional cell."], "caution": "Some of these results are doubtful; see the notes after them.", "values": {"electron_mass_mₑ": 1.0, "electron_masses_by_direction_mₑ": {"at 15° from the normal to the bc plane": 0.65, "at 15° from b": 0.73, "along c": "over 50"}, "electron_density_of_states_mass_mₑ": 2.3, "effective_density_of_conduction_states_at_300_K_per_cm3": 8.6e+19, "conduction_bottom_at": "zone-boundary point k = (0, 0, 0.5)", "distance_to_the_next_conduction_band_eV": 0.35, "hole_mass_mₑ": 0.72, "hole_masses_by_direction_mₑ": {"at 18° from a": 0.44, "at 18° from the normal to the ac plane": 0.55, "along c": "over 50"}, "hole_density_of_states_mass_mₑ": 1.4, "effective_density_of_valence_states_at_300_K_per_cm3": 4.3e+19, "valence_top_at": "zone-boundary point k = (0, 0, 0.5)", "distance_to_the_next_valence_band_eV": 0.61}, "structure": {"cell": {"a": 5.589, "b": 5.604, "c": 7.863, "alpha": 89.87, "beta": 89.88, "gamma": 88.98}, "sites": [["La", "1a", 0, 0, 0], ["La", "1a", 0.0037, 0.9974, 0.4745], ["La", "1a", 0.495, 0.4955, 0.4725], ["La", "1a", 0.4972, 0.4913, 0.0036], ["Ti", "1a", -0.0016, 0.5002, 0.7458], ["Ti", "1a", 0.5023, 0.9956, 0.7341], ["Ti", "1a", 0.5106, 0.9865, 0.2393], ["Ti", "1a", 0.9926, 0.5045, 0.2356], ["O", "1a", 0.0514, 0.4282, 0.4814], ["O", "1a", 0.2447, 0.757, 0.7124], ["O", "1a", 0.2471, 0.229, 0.183], ["O", "1a", 0.2711, 0.2499, 0.7762], ["O", "1a", 0.4622, 0.0512, 0.4854], ["O", "1a", 0.5413, 0.9355, 0.9708], ["O", "1a", 0.7419, 0.7328, 0.6766], ["O", "1a", 0.7669, 0.2232, 0.7341], ["N", "1a", 0.2648, 0.7326, 0.2385], ["N", "1a", 0.743, 0.2484, 0.2198], ["N", "1a", 0.7603, 0.7512, 0.279], ["N", "1a", 0.9696, 0.5432, 0.9729]], "relaxed_in": "r²SCAN", "starting_structure": "a calculated one from the Alexandria database"}, "ground_state": {"method": "r²SCAN", "program": "dft", "energy_above_hull_meV_per_atom": 28, "magnetic_order": "none"}, "notes_on_the_results": {"notes": ["Electrons, whose edge lies at the zone-boundary point k = (0, 0, 0.5): 0.65 mₑ at 15° from the normal to the bc plane, 0.73 at 15° from b and 2100 along c, with a harmonic mean of 1.03. Their density-of-states mass, with all bands and valleys, is 2.27 mₑ. At the edge's own wavevector, the next band lies 0.58 eV higher. Among the states within 0.1 eV of the edge, that vertical distance falls to about 0.35 eV.", "Holes, whose edge lies at the zone-boundary point k = (0, 0, 0.5): 0.44 mₑ at 18° from a, 0.55 at 18° from the normal to the ac plane and 58 along c, with a harmonic mean of 0.72. Their density-of-states mass, with all bands and valleys, is 1.43 mₑ. At the edge's own wavevector, the next band lies 0.73 eV lower. Among the states within 0.1 eV of the edge, that vertical distance falls to about 0.61 eV.", "The gap of these bands, 0.69 eV, is well under HSE06's with spin–orbit coupling, 1.51, so their edges may be other states than the real ones, or have other shapes.", "The remaining notes are on the crystal's structure and ground state.", "The crystal lies 28 meV per atom above another structure of this formula, one from the Materials Project in space group I2_12_12_1.", "At its size, the gap in r²SCAN is typically 20 to 40% too narrow, by our tests, and can be under half the real one."], "on_the_method": {"known_error": "These bands' gap is far from HSE06's, which our tests don't cover, and a light band's mass can then be off by a factor of two or more."}}, "run_times": {"this_property": ["r²SCAN single point with band energies, 5 runs (20 atoms, 96 k-points): from 26 s (bands at 110 k-points) to 71 s (bands at 320 k-points) on 16 vCPUs (Intel Xeon), summing to 4.4 min.", "BoltzTraP2, band interpolation and Boltzmann transport (20 atoms, 4 bands, 638 irreducible k-points): 7 s on 4 vCPUs (Intel Xeon).", "Together these used 71 vCPU-minutes."]}}